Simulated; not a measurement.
{"formula": "Nb2VMn5B2", "space_group": "P4/mbm", "property": "Bader charges", "method": {"name": "r²SCAN, with Bader's analysis of the density", "program": "our DFT code", "known_error": "In our tests on over 100 crystals, our DFT code's and VASP's mean charges of an element differed by 0.01 e in the median, and by about 0.3 e at most, in perchlorates, where our DFT code's match a calculation with all the electrons."}, "notes": ["Sites are numbered by element in the order of the structure's list, and are given only where an element's atoms differ by 0.05 e or more.", "A Bader charge is not an oxidation state: in a salt it's usually smaller, and in an alloy it also counts how the atoms share the space.", "Our own script averages the atoms' charges, and gives any maximum of the density on a bond between two like atoms of a non-metal or metalloid to those atoms.", "Electrons between the atoms, as in an electride, count as an atom's unless the density has a maximum there.", "The remaining notes are on the crystal's structure and ground state.", "r²SCAN can give a metal moments that are too large, or that the real one lacks, and can choose the wrong order."], "structure": {"cell": {"a": 8.664, "c": 3.138}, "sites": [["Nb", "4g", 0.1709, 0.6709, 0], ["V", "2a", 0, 0, 0], ["Mn", "2c", 0, 0.5, 0.5], ["Mn", "8j", 0.0677, 0.215, 0.5], ["B", "4g", 0.3773, 0.8773, 0]], "relaxed_in": "r²SCAN", "starting_structure": "a calculated one from the Alexandria database"}, "values": {"mean_charges_e": {"Nb": 1.05, "V": 0.64, "Mn": -0.1, "B": -1.13}, "charges_of_unlike_sites_e": {"Mn1": 0.02, "Mn2": -0.12}, "mean_basin_volumes_Å3": {"Nb": 13.6, "V": 11.1, "Mn": 12.0, "B": 9.8}}, "ground_state": {"method": "r²SCAN", "program": "our DFT code", "energy_above_hull_meV_per_atom": 109, "magnetic_order": "ferrimagnetic"}, "run_times": {"this_property": ["Our DFT code, r²SCAN single point with Bader charges (20 atoms, 352 k-points, spin-polarised): 1.8 min on 16 vCPUs (Intel Xeon)."]}}